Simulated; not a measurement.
{"formula": "C24H22Mn3N28", "space_group": "C2", "property": "band gap", "method": {"name": "HSE06, without phonons or spin–orbit coupling", "program": "dft", "known_error": "We have no test on such magnets, and in our tests on 44 magnetic insulators of 3d metals HSE06 missed the measured gap by 0.7 eV on average."}, "notes": ["The least direct gap is taken within one spin.", "Coordinates of k are in the reciprocal axes of the conventional cell.", "The remaining notes are on the crystal's structure and ground state.", "r²SCAN makes azides too stable beside N₂. So an azide can seem stable though the real one would release energy by giving off N₂.", "r²SCAN+rVV10 can choose the wrong magnetic order, or give one to a crystal that really has none."], "caution": "The crystal's structure or ground state is in some doubt; see the notes after the results.", "values": {"band_gap_eV": 1.81, "gap_type": "indirect, but nearly direct", "valence_top_at": "zone-boundary point k = (0, 0, 0.5)", "conduction_bottom_at": "Γ", "least_direct_gap_eV": 1.82, "least_direct_gap_at": "Γ"}, "structure": {"cell": {"a": 16.784, "b": 10.728, "c": 12.361, "beta": 129.66}, "sites": [["Mn", "2a", 0, -0.0005, 0], ["Mn", "4c", 0.114, 0.5325, 0.0301], ["C", "4c", 0.0542, 0.0518, 0.2934], ["C", "4c", 0.0989, 0.0327, 0.4331], ["C", "4c", 0.1213, 0.4892, 0.7798], ["C", "4c", 0.1207, 0.5186, 0.6699], ["C", "4c", 0.1349, 0.8783, 0.2927], ["C", "4c", 0.1262, 0.6429, 0.6445], ["C", "4c", 0.1337, 0.696, 0.8389], ["C", "4c", 0.132, 0.7335, 0.7296], ["C", "4c", 0.1389, 0.7862, 0.9335], ["C", "4c", 0.1518, 0.7984, 0.2148], ["C", "4c", 0.1644, 0.9312, 0.5036], ["C", "4c", 0.1825, 0.8526, 0.4325], ["N", "4c", 0.0561, 0.5277, 0.1436], ["N", "4c", 0.0709, 0.9767, 0.2238], ["N", "4c", 0.0923, 0.5386, 0.2639], ["N", "4c", 0.1135, 0.1253, 0.0414], ["N", "4c", 0.114, 0.8288, 0.0891], ["N", "4c", 0.1186, 0.232, 0.0236], ["N", "4c", 0.1251, 0.5503, 0.3785], ["N", "4c", 0.1219, 0.7408, 0.0164], ["N", "4c", 0.114, 0.211, 0.697], ["N", "4c", 0.1269, 0.3363, 0.0062], ["N", "4c", 0.1288, 0.5754, 0.8637], ["N", "4c", 0.16, 0.9047, 0.9314], ["N", "4c", 0.1676, 0.1247, 0.7451], ["N", "4c", 0.2226, 0.0348, 0.7926], ["H", "4c", 0.0019, 0.1294, 0.2349], ["H", "4c", 0.0815, 0.097, 0.4831], ["H", "4c", 0.1164, 0.3933, 0.8024], ["H", "4c", 0.115, 0.4448, 0.6056], ["H", "4c", 0.1247, 0.6682, 0.5584], ["H", "4c", 0.1354, 0.8314, 0.7116], ["H", "4c", 0.1637, 0.9673, 0.9959], ["H", "4c", 0.1815, 0.936, 0.8751], ["H", "4c", 0.196, 0.7131, 0.264], ["H", "4c", 0.2017, 0.9159, 0.6133], ["H", "4c", 0.2329, 0.7722, 0.483]], "relaxed_in": "r²SCAN+rVV10", "starting_structure": "a measured one from the Crystallography Open Database"}, "ground_state": {"method": "r²SCAN+rVV10", "program": "dft", "energy_above_hull_meV_per_atom": 297, "band_gap_eV": 0.73, "magnetic_order": "ferrimagnetic", "kind_of_order_is_decided_in_this_method": false}, "notes_on_the_results": {"notes": ["Both edges belong to the majority spin.", "The remaining notes are on the crystal's structure and ground state.", "Its volume ends 6% smaller than in the measured structure from which it began. The calculation leaves out thermal and zero-point expansion.", "The magnetic order is undecided, since the lowest states are too close to rank with confidence."]}, "run_times": {"this_property": ["HSE06 single point with band energies (77 atoms, 12 k-points, bands at 5 k-points, spin-polarised): 2.4 min on 32 vCPUs (AMD EPYC)."]}}